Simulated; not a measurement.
{"formula": "TiFeAl2", "space_group": "F-43m", "property": "magnetic ground state among collinear orders", "method": {"name": "r²SCAN", "program": "dft", "known_error": "On metals of V to Ni other than oxides and halides in our tests, it told rightly whether a magnet has a net moment or is an antiferromagnet in 82 of 96, made strong magnets' net moments 14% too large on average, and gave moments to 13 of 22 that have no magnetic order. Its competing phases and elements may have used one too. Put on one zero, their energies agreed within 0.13 meV per atom in nine of ten, but about one magnetic run in fifty ended in another state."}, "notes": ["The moments are spins alone, and a site's is that within a sphere whose radius is about 0.4 of its atom's shortest bond.", "r²SCAN puts the magnetic metals Cr, Fe and Co too low in energy beside many of their compounds, so one that has been made can seem unstable, most of all where that element is among its competing phases.", "Plain r²SCAN's moments in the antiferromagnetic metals that we tested were about right where the measured ones are large, but 1 to 2 μB too high where those are about 2 μB or less. Plain r²SCAN also gives moments, small or large, to many metals that have no magnetic order."], "caution": "Some of these results are doubtful; see the notes after them.", "structure": {"cell": {"a": 6.036}, "sites": [["Ti", "4a", 0, 0, 0], ["Fe", "4c", 0.25, 0.25, 0.25], ["Al", "4b", 0.5, 0.5, 0.5], ["Al", "4d", 0.75, 0.75, 0.75]], "relaxed_in": "r²SCAN", "starting_structure": "a calculated one from the Open Quantum Materials Database"}, "values": {"magnetic_order": "antiferromagnetic", "kind_of_order_is_decided_in_this_method": true, "net_moment_μB_per_formula_unit": 0.0, "site_moments_μB": {"Ti": [0.18, -0.18], "Fe": [1.6, -1.6]}, "list_of_orders": [{"order": "the ground state's order (spins opposed in 3/4 of the Fe–Ti pairs at 2.62 Å, half of the Ti–Ti pairs at 4.29 Å and half of the Fe–Fe pairs at 4.29 Å)", "energy_meV_per_magnetic_atom": -42}, {"order": "spins opposed in 2/3 of the Fe–Fe pairs at 4.29 Å (no moment on Ti)", "energy_meV_per_magnetic_atom": -13.6}, {"order": "spins opposed in 3/4 of the Fe–Ti pairs at 2.62 Å, none of the Ti–Ti pairs at 4.29 Å and half of the Fe–Fe pairs at 4.29 Å (0.4 μB on Ti)", "energy_meV_per_magnetic_atom": -8.3}, {"order": "Fe opposed to Ti (spins opposed in all of the Fe–Ti pairs at 2.62 Å, none of the Ti–Ti pairs at 4.29 Å and none of the Fe–Fe pairs at 4.29 Å) (0.7 μB on Ti)", "energy_meV_per_magnetic_atom": 0}]}, "ground_state": {"method": "r²SCAN", "program": "dft", "energy_above_hull_meV_per_atom": 87}, "notes_on_the_results": {"notes": ["By their coarse meshes of k-points, the list's energies can be several meV off.", "Spins are opposed in half of the Fe–Fe pairs at 4.27 Å and in all at 6.04 Å. The spins form alternating (111) layers, 3.5 Å apart.", "This is the lowest state found from 13 collinear starts. The list's distances and energies, per Fe, are from rougher runs with fewer k-points, on the structure relaxed from parallel spins. With the two compared states relaxed and with the full k-points, this state lies 49 meV per Fe below the state that parallel spins led to. Some spins of a parallel start turned over by themselves, so there is no relaxed parallel state to compare with. The list leaves out the state without moments, which lies at +74.", "In its magnetic order, a distortion strains the crystal by up to 0.2%, which is averaged out in the structure that is given."]}}